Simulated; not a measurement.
{"formula": "Zr4Ru5In", "space_group": "P4/mmm", "property": "Mössbauer parameters", "of": {"nucleus": "99Ru"}, "method": {"name": "r²SCAN", "program": "dft", "known_error": "In our tests its isomer shifts missed 11 measured ones by 0.06 mm/s on average, of a range of 1.9."}, "notes": ["The parameters are for atoms at rest. Velocities are for the γ ray of 89.4 keV. The coupling is eQVzz, for the excited level's tabulated quadrupole moment Q of +231 mb (Stone, IAEA, INDC(NDS)-0833, 2021). A site's number counts its element's sites in the structure's order.", "The isomer shift is against Ru metal, from the density at the nucleus by a straight line that is fitted to the measured shifts of 11 sites. Four of those are complex ions, which we calculated in salts of our own choice. We haven't compared this nucleus's calculated couplings with measured ones.", "Spin–orbit coupling is left out, which can move the gradients at and beside In. In our tests it moved some heavy elements' by next to nothing, and Bi's in Bi₂Se₃ by over half."], "structure": {"cell": {"a": 3.262, "c": 16.134}, "sites": [["Zr", "2g", 0, 0, 0.1018], ["Zr", "2g", 0, 0, 0.3056], ["Ru", "1c", 0.5, 0.5, 0], ["Ru", "2h", 0.5, 0.5, 0.1998], ["Ru", "2h", 0.5, 0.5, 0.3979], ["In", "1b", 0, 0, 0.5]], "relaxed_in": "r²SCAN", "starting_structure": "a calculated one from the Open Quantum Materials Database"}, "values": {"sites": {"Ru1": {"isomer_shift_mm_per_s": -0.06, "quadrupole_coupling_mm_per_s": -0.1, "Vzz_1e21_V_per_m2": -1.35, "asymmetry": 0, "Vzz_axis": "along c"}, "Ru2": {"isomer_shift_mm_per_s": -0.06, "quadrupole_coupling_mm_per_s": -0.04, "Vzz_1e21_V_per_m2": -0.56, "asymmetry": 0, "Vzz_axis": "along c"}, "Ru3": {"isomer_shift_mm_per_s": -0.4, "quadrupole_coupling_mm_per_s": -0.36, "Vzz_1e21_V_per_m2": -4.68, "asymmetry": 0, "Vzz_axis": "along c"}}, "mean_isomer_shift_mm_per_s": -0.2}, "ground_state": {"method": "r²SCAN", "program": "dft", "energy_above_hull_meV_per_atom": 23, "magnetic_order": "none"}, "notes_on_the_results": {"notes": ["At Ru1, a coarser mesh of k-points changes the quadrupole coupling by 0.01 mm/s.", "At Ru2, a coarser mesh of k-points changes the quadrupole coupling by 0.01 mm/s.", "By Löwdin's projections, Ru1's d orbitals hold 7.44 electrons, and dxy + dx²−y² − (dxz + dyz)/2 − dz² is +0.01, with z along the axis of Vzz; Ru2's d orbitals hold 7.42 electrons, and dxy + dx²−y² − (dxz + dyz)/2 − dz² is +0.03, with z along the axis of Vzz; Ru3's d orbitals hold 7.52 electrons, and dxy + dx²−y² − (dxz + dyz)/2 − dz² is −0.08, with z along the axis of Vzz. These counts move charge from anions to cations, so they compare only between sites with like neighbours, and to about 0.03 electron. A positive imbalance makes Vzz more positive, but uneven p orbitals, which aren't counted, often outweigh it."]}, "run_times": {"this_property": ["r²SCAN single point with electric field gradients, 2 runs (10 atoms): 13 s (1,176 k-points) and 17 s (2,352 k-points) on 16 vCPUs (AMD EPYC).", "r²SCAN single point (10 atoms, 484 k-points): 24 s on 4 vCPUs (AMD EPYC).", "Together these used 9.6 vCPU-minutes."]}}